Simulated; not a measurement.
{"formula": "In2Se3", "space_group": "Imm2", "property": "point defect", "of": {"defect": "As on Se's site", "site": ["Se", "4d", 0, 0.3473, 0.2102]}, "method": {"name": "r²SCAN+rVV10 supercell at one k-point, searched from several starting structures in PBEsol, corrected for its size, and set against HSE06's band edges", "program": "VASP 6.6.1, with our DFT code for the band edges and the permittivity, and pydefect 0.10.1 for the correction", "known_error": "Twenty-four acceptors' levels were 0.26 eV from measured ones on average, and mostly too deep; formation energies were 0.5 eV off for Schottky and Frenkel pairs, nearly all in halides, and a like calculation of neutral oxygen vacancies was 0.8 eV off."}, "notes": ["Only the nearest neighbours are listed, so longer bonds may be left out."], "caution": "Some of these results are doubtful; see the notes after them.", "values": {"host_band_gap_eV": 1.13, "stable_charges": [0, -1], "transition_levels": [{"charges": "0/-1", "above_valence_band_eV": 0.1, "below_conduction_band_eV": 1.03, "kind": "shallow acceptor"}], "formation_energy_with_fermi_level_at_valence_band_top_eV": {"0": 1.13, "-1": 1.23}, "formation_energy_with_fermi_level_in_mid_gap_eV": 0.66, "growth_for_these_energies": {"favours_the_defect": "most", "chemical_potentials_from_elements_at_0_K_eV": {"As": 0.0, "Se": -0.57}, "in_equilibrium_with": ["elemental As", "solid In₁₁Se₁₆ (structure by analogy)"]}}, "structure": {"cell": {"a": 4.084, "b": 12.31, "c": 5.777}, "sites": [["In", "4d", 0, 0.1584, 0], ["Se", "2a", 0, 0, 0.2767], ["Se", "4d", 0, 0.3473, 0.2102]], "relaxed_in": "r²SCAN+rVV10", "starting_structure": "a guess, made by putting other elements into another crystal's structure, and relaxing or resizing it with learned potentials"}, "ground_state": {"method": "r²SCAN+rVV10", "program": "our DFT code", "energy_above_hull_meV_per_atom": 14, "magnetic_order": "none"}, "notes_on_the_results": {"notes": ["Charges from +1 to −1 were calculated, in a supercell of 50 atoms whose images lie 12.3 Å apart. There, at one mean-value k-point, away from Γ, VASP relaxed nine defect structures with PBEsol, and then, with r²SCAN+rVV10, the best at each charge that the defect held. A relaxation stops, often at its first step in the second functional, once it is predicted to gain under 4 meV more in the first or 8 meV in the second, and that gain is counted. One that runs out of steps may have up to 50 meV left. The size correction (after Kumagai and Oba) uses a static permittivity of 9.5 to 16.2 by axis. Of two sites it is on the one that is lowest at a charge of −1, by 0.70 eV in PBEsol. Its other charges were started only there, and on another site its levels may differ.", "Aligned by the mean electrostatic potential, HSE06's valence-band top lies 0.32 eV below r²SCAN+rVV10's, and its conduction-band bottom 0.19 eV above r²SCAN+rVV10's, whose gap is 0.62 eV with the supercell's settings. Unless it is said below, a deep level stays put while those edges move, so its depth changes by that edge's shift.", "The level (0/−1) is shallow: no deeper state of its hole was found by a search that began in PBEsol, and a hydrogen-like model with a calculated band mass of 0.95 free-electron masses binds it by roughly 0.1 eV.", "At a charge of −1, it has 3 In at 2.60 Å, where Se had 3 In at 2.64 Å, and lies 0.3 Å off the site.", "The remaining notes are on the crystal's structure and ground state.", "The crystal lies 14 meV per atom above another structure of this formula, one built by analogy with a form of In₂S₃, in space group I4_1/amd.", "Another structure of this formula, a measured one (COD 2106380) in space group P6_1, lies 10 meV per atom below the crystal.", "At its size, the gap in r²SCAN+rVV10 is typically 20 to 40% too narrow, by our tests, and can be under half the real one."]}, "run_times": {"this_property": ["Our DFT code, r²SCAN single point, 2 runs (5 atoms): 4 s (64 k-points) and 12 s (243 k-points) on 4 vCPUs.", "Our DFT code, r²SCAN single point with band energies, 2 runs (5 atoms, 144 k-points): 8 s (bands at 8 k-points) and 21 s (bands at 163 k-points) on 4 vCPUs.", "Our DFT code, HSE06 single point with band energies (5 atoms, 135 k-points, bands at 1 k-point): 65 s on 16 vCPUs (Intel Xeon).", "Our DFT code, r²SCAN single point with band energies (5 atoms, 135 k-points, bands at 4 k-points): 9 s on 4 vCPUs (Intel Xeon).", "Our DFT code, r²SCAN DFPT Γ-point phonons, permittivity and Born charges with their ground state (5 atoms, 243 k-points, further k-points of its own for the field's response): 67 s on 16 vCPUs (Intel Xeon).", "pydefect, finite-size charge corrections, 8 runs: 2 to 5 s each on 4 vCPUs (Intel Xeon), summing to 24 s.", "Its runs, timed or not, include those on the perfect crystal, and any on an element, but not those behind its hull of competing phases."]}}